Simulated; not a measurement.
{"material": "amorphous Al₆₂Ca₃₈ oxide", "family": "silicate glasses and oxynitrides", "design": {"base": "Al", "second": "Ca", "second_percent": 38, "third": null, "third_percent": 0, "fourth": null, "fourth_percent": 0, "nitrogen": 0}, "nominal_atomic_percent": {"Al": 26.84, "Ca": 16.45, "O": 56.71}, "method": "One cell of this glass, which learned potentials quenched from the melt and DFT then relaxed. One cell's values scatter about the glass's. Springs kept the hot anions from pairing. So fast a quench leaves more disorder than a real glass has, and the composition may really crystallise or unmix. VASP then calculated the cells in r²SCAN+rVV10 at one k-point, without spin. A cell counts as relaxed if no force is over 0.15 eV/Å. A learned potential proposes how the ions follow a strain or a field, and directions in which it slides are pinned. That can leave one cell's modulus a fifth too high. The moduli are Voigt's averages, an upper bound. Neighbours are counted within 1.32 times the cation's usual distance to its three nearest anions, and their means are over the cations. The mean bond length averages each kind of bond's median. The formation energy is from the elements' crystals and molecules, whose runs had their own cutoff and k-meshes, with no correction. The electrons' responses are plain r²SCAN's. The spectrum is of independent electrons on a finer mesh, with the empty bands raised by HSE06's shift. Tauc's line is fitted where α is 30,000 to 200,000 per cm, and no gap is given where it ends well below the cells' lowest transitions. The index is at 633 nm, from ε∞ in a finite field, with that spectrum's dispersion.", "check_against_measurements": {"summary": "Against measurements on dense films and bulk glasses of oxides and oxynitrides, this method's mean error, and its root-mean-square error in a change, were: density 1% low and 5% (45 cases); Young's modulus 18% low and 21% (29 cases); index 1% high and 3% (34 cases); dielectric constant κ 3% low and 37% (76 cases); Tauc gap 13% low and 23% (31 cases, and 1 with no value). Over amorphous materials of all sorts, they were 1% high and 2% for 50 bond lengths, and 1% high and 13% for 53 coordination numbers. No formation energy or thermal conductivity was compared.", "properties": {"density": {"bar": "met", "least_change_taken_as_resolved": "12%"}, "Young's modulus": {"bar": "missed, with an error in a change of 21% (23% among films), against a bar of 11% and 64% for predicting no change", "least_change_taken_as_resolved": "26%"}, "refractive index": {"bar": "missed, with an error in a change of 4.1% among films, against a bar of 3.5% and 19% for predicting no change", "least_change_taken_as_resolved": "7%"}, "dielectric constant κ": {"bar": "missed, with an error in a change of 37% (45% among films), against a bar of 15% and 90% for predicting no change", "least_change_taken_as_resolved": "57%"}, "Tauc gap": {"bar": "missed, with an error in a change of 23%, against a bar of 9% and 39% for predicting no change", "least_change_taken_as_resolved": "26%"}, "mean bond length": {"bar": "missed, with an error in a change of 2.7% among films, against a bar of 2% and 22% for predicting no change", "least_change_taken_as_resolved": "4%"}, "mean coordination number": {"bar": "missed, with an error in a change of 13% (15% among films), against a bar of 10% and 69% for predicting no change", "least_change_taken_as_resolved": "17%"}}}, "atoms_in_the_cell": {"Al": 26, "Ca": 16, "O": 55}, "density_g_per_cm3": 3.027, "youngs_modulus_gpa": 105.082, "mean_coordination": 4.952, "mean_bond_length_angstrom": 2.08, "formation_energy_ev_per_atom": -3.273, "static_dielectric_constant": 9.392, "refractive_index": 1.708, "tauc_gap_ev": 5.484, "bulk_modulus_gpa": 85.129, "shear_modulus_gpa": 40.595, "electronic_dielectric_constant": 2.864, "hse06_gap_between_levels_at_gamma_ev": 5.01, "failures": [], "structure_from_the_learned_potential": {"cubic_cell_side_angstrom": 10.696, "positions_angstrom": {"Al": [[4.693, 4.76, 7.06], [10.258, 3.415, 3.971], [1.387, 3.951, 2.107], [0.314, 5.573, 10.315], [2.197, 8.054, 9.685], [2.599, 4.869, 4.693], [6.321, 1.65, 3.152], [10.006, 2.449, 0.558], [7.442, 9.72, 2.171], [1.786, 6.196, 7.283], [2.311, 9.978, 4.46], [4.608, 2.838, 9.25], [0.529, 7.638, 5.344], [3.157, 1.934, 3.309], [7.653, 9.155, 10.047], [1.271, 3.522, 8.784], [9.694, 8.252, 2.773], [7.106, 1.519, 0.102], [8.656, 6.067, 3.765], [7.028, 6.42, 6.48], [10.362, 2.281, 6.298], [6.497, 9.156, 7.035], [7.963, 6.552, 0.597], [7.625, 3.991, 1.973], [8.461, 0.484, 8.28], [4.997, 10.604, 9.281]], "Ca": [[4.937, 6.984, 9.368], [7.512, 4.117, 9.367], [8.66, 10.666, 5.283], [0.855, 10.035, 7.313], [2.176, 1.09, 10.576], [3.757, 8.401, 6.438], [4.209, 9.844, 1.971], [7.341, 3.684, 5.389], [9.292, 6.996, 8.326], [5.285, 7.417, 3.968], [0.019, 0.398, 2.76], [10.56, 9.396, 10.652], [4.63, 4.358, 1.699], [2.202, 7.164, 2.18], [5.412, 0.871, 5.884], [3.049, 2.251, 6.674]], "O": [[5.262, 6.406, 6.662], [2.888, 10.626, 6.024], [1.713, 9.734, 9.333], [4.039, 0.066, 0.003], [1.307, 5.325, 1.069], [2.836, 2.919, 9.31], [8.488, 9.15, 0.874], [8.804, 4.387, 3.26], [1.016, 4.512, 3.78], [0.987, 2.528, 7.39], [5.317, 3.31, 6.325], [2.808, 2.911, 1.849], [7.718, 7.938, 6.973], [6.842, 5.253, 1.018], [7.014, 0.726, 1.802], [10.645, 0.843, 0.507], [2.88, 7.257, 8.222], [4.728, 1.339, 8.252], [1.921, 6.551, 5.419], [3.387, 7.713, 0.261], [5.212, 9.107, 8.294], [4.705, 1.099, 3.42], [7.234, 6.1, 4.747], [2.958, 3.045, 4.614], [0.936, 5.229, 8.547], [6.648, 10.587, 10.013], [3.274, 8.654, 3.827], [9.624, 3.732, 5.665], [5.746, 2.657, 10.581], [9.205, 5.707, 10.341], [8.194, 1.837, 9.338], [9.961, 7.147, 4.242], [3.654, 5.594, 3.391], [7.79, 5.22, 7.455], [5.637, 9.173, 5.54], [5.035, 4.546, 8.808], [0.168, 3.491, 10.156], [8.609, 6.934, 2.209], [10.666, 2.863, 2.194], [2.197, 0.459, 3.142], [9.731, 0.833, 7.1], [7.145, 7.48, 10.007], [10.475, 1.677, 4.612], [0.368, 7.546, 7.081], [2.939, 4.77, 6.658], [0.715, 9.362, 5.011], [6.066, 8.737, 2.384], [8.299, 2.825, 0.869], [0.611, 7.333, 10.062], [8.773, 9.646, 3.351], [0.474, 8.757, 2.086], [7.22, 1.486, 4.622], [8.969, 9.584, 8.946], [7.205, 0.052, 7.123], [6.278, 3.367, 2.866]]}}, "structure_relaxed_by_dft": {"cubic_cell_side_angstrom": 10.684, "positions_angstrom": {"Al": [[4.682, 4.762, 7.053], [10.247, 3.417, 3.964], [1.395, 3.953, 2.106], [0.317, 5.565, 10.302], [2.197, 8.052, 9.671], [2.593, 4.86, 4.691], [6.312, 1.647, 3.15], [9.993, 2.452, 0.562], [7.438, 9.706, 2.164], [1.784, 6.194, 7.271], [2.315, 9.966, 4.447], [4.601, 2.834, 9.247], [0.534, 7.632, 5.341], [3.155, 1.929, 3.307], [7.639, 9.142, 10.035], [1.267, 3.515, 8.769], [9.687, 8.239, 2.767], [7.095, 1.522, 0.105], [8.655, 6.055, 3.766], [7.02, 6.412, 6.466], [10.346, 2.277, 6.288], [6.491, 9.138, 7.028], [7.954, 6.551, 0.594], [7.611, 3.99, 1.971], [8.448, 0.487, 8.268], [4.988, 10.588, 9.276]], "Ca": [[4.928, 6.963, 9.37], [7.505, 4.118, 9.356], [8.637, 10.635, 5.281], [0.864, 10.06, 7.302], [2.166, 1.088, 10.574], [3.755, 8.397, 6.428], [4.204, 9.823, 1.962], [7.32, 3.672, 5.384], [9.29, 6.994, 8.311], [5.278, 7.403, 3.955], [0.016, 0.399, 2.755], [10.547, 9.384, 10.637], [4.625, 4.361, 1.678], [2.203, 7.158, 2.185], [5.401, 0.854, 5.876], [3.055, 2.249, 6.676]], "O": [[5.253, 6.404, 6.65], [2.903, 10.618, 6.007], [1.712, 9.732, 9.319], [4.028, 0.073, 0.007], [1.321, 5.324, 1.063], [2.829, 2.914, 9.304], [8.481, 9.121, 0.871], [8.79, 4.374, 3.258], [1.012, 4.517, 3.775], [0.985, 2.497, 7.389], [5.304, 3.307, 6.321], [2.812, 2.907, 1.848], [7.721, 7.929, 6.949], [6.831, 5.251, 1.015], [7.011, 0.725, 1.802], [10.621, 0.842, 0.503], [2.884, 7.25, 8.215], [4.722, 1.333, 8.248], [1.922, 6.541, 5.408], [3.383, 7.722, 0.268], [5.209, 9.091, 8.29], [4.699, 1.087, 3.423], [7.223, 6.086, 4.736], [2.935, 3.032, 4.617], [0.933, 5.222, 8.531], [6.635, 10.573, 10.014], [3.275, 8.636, 3.821], [9.621, 3.741, 5.664], [5.731, 2.655, 10.584], [9.195, 5.706, 10.326], [8.168, 1.841, 9.319], [9.948, 7.146, 4.245], [3.649, 5.574, 3.381], [7.767, 5.21, 7.447], [5.635, 9.158, 5.528], [5.017, 4.542, 8.803], [0.17, 3.494, 10.147], [8.609, 6.914, 2.208], [10.661, 2.867, 2.191], [2.197, 0.452, 3.125], [9.711, 0.829, 7.084], [7.134, 7.468, 9.984], [10.451, 1.677, 4.6], [0.383, 7.545, 7.079], [2.928, 4.763, 6.655], [0.723, 9.356, 5.009], [6.063, 8.717, 2.371], [8.288, 2.821, 0.875], [0.614, 7.326, 10.044], [8.764, 9.634, 3.343], [0.484, 8.75, 2.085], [7.211, 1.477, 4.62], [8.953, 9.574, 8.934], [7.189, 0.049, 7.118], [6.264, 3.363, 2.862]]}}, "run_times": ["melt and quench on the learned potential PET-MAD-S 1.6 (with VASP's single points, to correct its pressure), 6 runs (97 atoms): 6,050 to 8,283 s each on 4 vCPUs (AMD EPYC).", "r²SCAN+rVV10 relaxation in VASP, 6 runs (97 atoms): 185 to 441 s each on 16 vCPUs (AMD EPYC, Intel Xeon).", "r²SCAN response to a field in VASP, 4 runs (97 atoms): 1,185 to 2,096 s each on 16 vCPUs (AMD EPYC).", "r²SCAN+rVV10 force constants in VASP, 4 runs (97 atoms): 471 to 804 s each on 16 vCPUs (AMD EPYC, Intel Xeon).", "r²SCAN+rVV10 elastic constants in VASP, 6 runs (97 atoms): 607 to 1,052 s each on 16 vCPUs (AMD EPYC, Intel Xeon).", "HSE06 levels in VASP, 4 runs (97 atoms): 107 to 875 s each on 16 vCPUs (AMD EPYC, Intel Xeon).", "r²SCAN optical spectrum in VASP, 4 runs (97 atoms): 523 to 925 s each on 16 vCPUs (AMD EPYC)."]}